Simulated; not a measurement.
{"material": "ZnO with Y on 4.17% of the cation sites and compensating vacancies on 2.08% of the cation sites, stress-free", "series": ["ZnO with 2 X on cation sites and 1 cation vacancy, in a cell of 48 formula units, stress-free: the element X changes", "ZnO with 2n Y on cation sites and n cation vacancies, in a cell of 48 formula units, stress-free: the number n changes"], "method": "Plane-wave PAW DFT in our DFT code, with static nuclei, in a neutral periodic cell of 48 formula units, Zn45Y2O48. Structures were searched with the learned potential PET-MAD, which also proposed the steps, and relaxed on r²SCAN+rVV10's forces at the k-point (¼, ¼, ¼). Values in r²SCAN, PBEsol and LDA are each relaxed again in that functional, on its own lattice, and HSE06's are single points on the r²SCAN+rVV10 structures. Energies, gaps and charges are taken on four k-points that include Γ, after a search for lower electronic states, which also tries spin in the main method, and in the others if the gap is narrow. A gap is between the last filled and the first empty level there, a defect's included. The smooth cutoff is centred at 570 eV, or 510 eV in HSE06. The cell's size and c/a are free, and it keeps its hexagonal shape. The cations are in one fixed quasi-random arrangement. Coordinations are Hoppe's effective ones, with their weighted bond lengths. The dopants' and vacancies' sites aren't searched again in the reversed state, so it can differ in energy. Uniform reversal is a climbing elastic band on which the columns of atoms along c are held in step. The atoms are otherwise free. A barrier is its top over the starting state. That top wasn't tested for a second unstable direction, so a lower way may lie beside it. The polarisation is half the charge that a reversal moves along c, by Berry phases. Those phases, and the images' and the reversed state's energies, are at (¼, ¼, ¼). The steepest slope is the field along c at which the band's own path would run downhill throughout. Nothing is relaxed in a field, so it only estimates the intrinsic coercive field. Real films switch by nuclei and moving walls, at lower fields. The free path holds no atoms, and its barrier depends on the cell's size. It was searched with PET-MAD, on which its way between the saddles rests. The other methods have only the saddle that is highest in the main one.", "known_errors": ["The checks against measurements give mean differences, for r²SCAN+rVV10 unless another method is named. Our marks were set beforehand. A value's is in brackets, and changes between compositions or stresses have to be within 50% of their size, with 80% going the right way.", "The polarisation, against the remanent one of AlScN, AlBN, AlYN, AlGdN, GaScN and ZnMgO films: 7% off on 15 values (mark 10%); the changes are 37% off; 6 of 6 go the right way. This met our marks.", "The steepest slope of a uniform reversal's energy against its polarisation, in stress-free cells, against alloy films' coercive fields: 4.0 times as large on 9 values (mark 50%). This missed our marks. In clamped AlScN it's 6 times. Films switch by nuclei and moving walls.", "That slope's relative changes, against those of coercive fields: the changes are 39% off; 12 of 14 go the right way. This met our marks.", "Barriers have no measured values. Other dopants weren't checked, nor the effects of vacancies.", "VASP's r²SCAN+rVV10 differs by 1% on 6 barriers (of 228 meV per formula unit on average).", "In undoped crystals, on 24 barriers (of 409 meV per formula unit on average), the differences from the RPA are 3% for r²SCAN+rVV10, 4% for r²SCAN, 8% for PBEsol, 4% for LDA and 2% for HSE06.", "The free path is searched twice, the second time harder, and the lower sound one is kept. ", "Our DFT code warns that the Berry phases' mesh is coarse, but 2×2×4 k-points changed 7 polarisations by 0.2% at most.", "Another quasi-random arrangement of the dopants changed 12 uniform barriers by 4% on average, and 19 meV per formula unit at most."], "doubts": ["Some of these results are doubtful; see the notes after them."], "starting_state": {"r²SCAN+rVV10": {"a_A": 3.242, "c_A": 5.183, "c_over_a": 1.599, "mean_u": 0.3806, "least_and_most_buckling_of_a_column_A": [0.45, 0.73], "volume_per_cation_site_A3": 23.59, "by_element": {"Zn": {"coordination": 4.0, "bond_A": 1.968, "bader_charge_e": 1.28}, "Y": {"coordination": 4.6, "bond_A": 2.199, "bader_charge_e": 2.19}, "O": {"coordination": 3.9, "bond_A": 1.973, "bader_charge_e": -1.3}}}, "gap_eV": {"r²SCAN+rVV10": 1.33, "HSE06": 2.63}}, "uniform_reversal": {"by the layered hexagonal structure": {"motion": "Each buckled layer flattens, and buckles the other way.", "barrier_meV_per_formula_unit": {"r²SCAN+rVV10": 111.0, "r²SCAN": 122.4, "PBEsol": 123.5, "LDA": 125.1, "HSE06": 136.0}, "polarisation_uC_per_cm2": {"r²SCAN+rVV10": 85.4, "r²SCAN": 84.8, "PBEsol": 85.5, "LDA": 88.1}, "steepest_slope_as_a_field_there_and_back_MV_per_cm": {"r²SCAN+rVV10": [18.3, 18.1], "r²SCAN": [19.8, 19.3], "PBEsol": [19.8, 19.4], "LDA": [20.4, 20.0]}, "reversed_state's_energy_meV_per_formula_unit": {"r²SCAN+rVV10": 2.5, "r²SCAN": 2.8, "PBEsol": 2.5, "LDA": 2.2}, "r²SCAN+rVV10": {"anions'_mean_travel_against_the_cations_A": 1.256, "effective_charge_of_an_anion_over_that_travel_e": -2.0, "images": {"charge_switched_uC_per_cm2": [0.0, 6.2, 14.1, 24.8, 39.7, 60.2, 87.1, 113.3, 132.8, 147.0, 157.2, 165.0, 170.9], "energy_meV_per_formula_unit": [0.0, 7.2, 26.9, 55.1, 85.2, 106.3, 111.4, 105.6, 84.0, 54.7, 27.7, 9.1, 2.5], "largest_force_left_eV_per_A": 0.04}}, "top": {"r²SCAN+rVV10": {"a_A": 3.432, "c_A": 4.425, "c_over_a": 1.289, "mean_u": 0.5036, "least_and_most_buckling_of_a_column_A": [-0.05, 0.02], "volume_per_cation_site_A3": 22.57, "by_element": {"Zn": {"coordination": 4.4, "bond_A": 2.026, "bader_charge_e": 1.31}, "Y": {"coordination": 4.5, "bond_A": 2.211, "bader_charge_e": 2.18}, "O": {"coordination": 4.3, "bond_A": 2.031, "bader_charge_e": -1.32}}}, "gap_eV": {"r²SCAN+rVV10": 1.47, "HSE06": 2.74}}}}, "lowest_free_path_found": {"search": "PET-MAD relaxed 10 paths, towards 1 reversed state. The one that was kept, by its r²SCAN+rVV10 top, began as the route by the layered hexagonal structure, taken by single columns. It has 18 high summits in PET-MAD, of which r²SCAN+rVV10 refined 1.", "barrier_meV_per_formula_unit": {"r²SCAN+rVV10": 55.7, "r²SCAN": 51.1, "PBEsol": 49.6, "LDA": 56.0, "HSE06": 45.0}, "r²SCAN+rVV10": {"barrier_eV_per_cell": 2.67, "barrier_over_the_lowest_uniform_one": 0.5, "columns_at_the_top": {"under a fifth of the way": 13, "on their way": 1, "over four fifths of the way": 10}}, "top": {"r²SCAN+rVV10": {"a_A": 3.267, "c_A": 5.197, "c_over_a": 1.591, "mean_u": 0.4829, "least_and_most_buckling_of_a_column_A": [-0.62, 0.7], "volume_per_cation_site_A3": 24.02, "by_element": {"Zn": {"coordination": 3.9, "bond_A": 1.964, "bader_charge_e": 1.29}, "Y": {"coordination": 4.7, "bond_A": 2.206, "bader_charge_e": 2.2}, "O": {"coordination": 3.8, "bond_A": 1.97, "bader_charge_e": -1.3}}}, "gap_eV": {"r²SCAN+rVV10": 1.35, "HSE06": 2.68}}}, "changes": {"from": "ZnO, stress-free", "the barrier to uniform reversal by the layered hexagonal structure, in meV per formula unit": {"r²SCAN+rVV10": 3.4, "r²SCAN": 3.6, "PBEsol": 1.8, "LDA": 0.7, "HSE06": 4.8, "methods_agree_on_the_sign": "too close to tell"}, "the barrier on the lowest free path found, in meV per formula unit": {"r²SCAN+rVV10": -11.2, "r²SCAN": -10.8, "PBEsol": -10.2, "LDA": -11.2, "HSE06": -10.7, "methods_agree_on_the_sign": "yes"}, "the polarisation that reverses by the layered hexagonal structure, in μC/cm²": {"r²SCAN+rVV10": 0.0, "r²SCAN": -0.1, "PBEsol": -0.1, "LDA": -0.2, "methods_agree_on_the_sign": "too close to tell"}}, "r²SCAN+rVV10_structure_at_the_top_by_the_layered_hexagonal_structure": {"cell_A": [[10.295, 0.0, 0.0], [0.0, 11.888, 0.0], [0.0, 0.0, 8.85]], "fractional_positions": {"Zn": "0.0166 0.0015 0.9636; 0.1706 0.2447 0.9659; 0.0037 0.1686 0.2185; 0.1571 0.4117 0.2188; 0.0167 0.0002 0.4737; 0.1707 0.2464 0.4705; 0.0012 0.1671 0.7186; 0.1605 0.4105 0.7193; 0.9937 0.4943 0.9675; 0.1524 0.7448 0.9674; 0.9815 0.6613 0.2190; 0.1805 0.9072 0.2062; 0.9929 0.4939 0.4710; 0.1512 0.7433 0.4700; 0.9890 0.6609 0.7196; 0.1808 0.9119 0.7260; 0.3578 0.9922 0.9748; 0.5069 0.2526 0.9677; 0.3367 0.1701 0.2078; 0.4990 0.4149 0.2183; 0.5073 0.2558 0.4699; 0.3417 0.1643 0.7253; 0.5053 0.4199 0.7208; 0.3285 0.4883 0.9670; 0.4728 0.7392 0.9669; 0.3020 0.6481 0.2199; 0.3284 0.4880 0.4721; 0.4789 0.7288 0.4733; 0.3149 0.6551 0.7207; 0.5217 0.9039 0.7239; 0.6788 0.9995 0.9698; 0.8346 0.2512 0.9682; 0.6698 0.1615 0.2184; 0.8273 0.4121 0.2180; 0.6889 0.9999 0.4708; 0.8347 0.2504 0.4697; 0.6699 0.1649 0.7198; 0.8222 0.4184 0.7206; 0.6632 0.5157 0.9924; 0.8273 0.7500 0.9682; 0.8694 0.9263 0.2176; 0.6656 0.5121 0.4477; 0.8280 0.7497 0.4720; 0.6578 0.6703 0.7203; 0.8479 0.9160 0.7217", "Y": "0.3623 0.9893 0.4503; 0.6243 0.8151 0.2188", "O": "0.0271 0.0052 0.2199; 0.1705 0.2476 0.2195; 0.0025 0.1655 0.4714; 0.1589 0.4111 0.4712; 0.0155 0.0000 0.7205; 0.1717 0.2438 0.7199; 0.0013 0.1665 0.9689; 0.1595 0.4103 0.9697; 0.9935 0.4962 0.2207; 0.1480 0.7453 0.2189; 0.9878 0.6601 0.4713; 0.1755 0.9073 0.4727; 0.9958 0.4954 0.7208; 0.1538 0.7472 0.7215; 0.9877 0.6610 0.9703; 0.1809 0.9116 0.9653; 0.3337 0.0051 0.2125; 0.5042 0.2466 0.2205; 0.3413 0.1705 0.4739; 0.5018 0.4201 0.4722; 0.3538 0.9927 0.7236; 0.5069 0.2509 0.7202; 0.3409 0.1631 0.9637; 0.5004 0.4180 0.9700; 0.3258 0.4872 0.2211; 0.4451 0.7440 0.2289; 0.3121 0.6538 0.4805; 0.5402 0.8939 0.4657; 0.3293 0.4890 0.7211; 0.4841 0.7424 0.7187; 0.3135 0.6546 0.9630; 0.5211 0.9026 0.9778; 0.6938 0.9956 0.2210; 0.8367 0.2462 0.2219; 0.6683 0.1633 0.4695; 0.8248 0.4159 0.4741; 0.6776 0.9983 0.7222; 0.8348 0.2494 0.7196; 0.6698 0.1644 0.9723; 0.8251 0.4168 0.9678; 0.6644 0.4907 0.2184; 0.8338 0.7645 0.2211; 0.6585 0.6761 0.4635; 0.8521 0.9158 0.4759; 0.6640 0.5084 0.7251; 0.8262 0.7499 0.7218; 0.6531 0.6833 0.9824; 0.8484 0.9177 0.9665"}}, "notes_on_the_results": {"doubts": ["On the route by the layered hexagonal structure, in r²SCAN+rVV10, r²SCAN, PBEsol and LDA, an atom ends on another site than its own, as when it fills a vacancy. That hop is part of the route's energies and of the charge that it moves."]}, "run_times": ["one route's r²SCAN+rVV10 relaxations and elastic bands in our DFT code, with starts and steps from PET-MAD (95 atoms): 937 s on 8 vCPUs (AMD EPYC 9755).", "a search for paths with PET-MAD, and its r²SCAN+rVV10 saddles in our DFT code, 2 runs (95 atoms): 2,167 to 6,002 s each on 16 vCPUs (AMD EPYC 9755, Intel Xeon 6975P-C).", "r²SCAN+rVV10 single points in our DFT code, with a search for lower electronic states and Bader charges (95 atoms): 948 s on 8 vCPUs (AMD EPYC 9755).", "the phases, bands and saddle relaxed again in r²SCAN, in our DFT code, with steps from PET-MAD (95 atoms): 1,087 s on 8 vCPUs (AMD EPYC 9755).", "r²SCAN single points in our DFT code, with a search for lower electronic states (95 atoms): 575 s on 8 vCPUs (AMD EPYC 9755).", "the phases, bands and saddle relaxed again in PBEsol, in our DFT code, with steps from PET-MAD (95 atoms): 657 s on 8 vCPUs (AMD EPYC 9755).", "PBEsol single points in our DFT code, with a search for lower electronic states (95 atoms): 123 s on 8 vCPUs (AMD EPYC 9755).", "the phases, bands and saddle relaxed again in LDA, in our DFT code, with steps from PET-MAD (95 atoms): 650 s on 8 vCPUs (AMD EPYC 9755).", "LDA single points in our DFT code, with a search for lower electronic states (95 atoms): 122 s on 8 vCPUs (AMD EPYC 9755).", "HSE06 single points in our DFT code, with a search for lower electronic states (95 atoms): 42 s on one H100.", "r²SCAN+rVV10 single points in our DFT code, with a search for lower electronic states and Berry phases (95 atoms): 681 s on 8 vCPUs (AMD EPYC 9755).", "r²SCAN single points in our DFT code, with a search for lower electronic states and Berry phases (95 atoms): 631 s on 8 vCPUs (AMD EPYC 9755).", "PBEsol single points in our DFT code, with a search for lower electronic states and Berry phases (95 atoms): 234 s on 8 vCPUs (AMD EPYC 9755).", "LDA single points in our DFT code, with a search for lower electronic states and Berry phases (95 atoms): 182 s on 8 vCPUs (AMD EPYC 9755)."]}